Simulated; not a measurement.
{"formula": "GdTa3O9", "space_group": "P2_1/m", "property": "magnetic ordering temperature, exchange couplings and magnons", "method": {"name": "r²SCAN fit to collinear orders' energies, with a classical Monte Carlo", "program": "The DFT code and UppASD 6.0.2", "known_error": "Our tests had too few crystals with such spins to give its error."}, "notes": ["These values belong to the calculated collinear order, which may well not be the real one, and another order would have others.", "The couplings are from the energies of collinear orders, with the relaxed crystal held. 14 runs were made, in cells of up to 52 atoms. The k-meshes have 16 to 36 points.", "The Curie–Weiss temperature is much rougher than an ordering temperature, and can have the wrong sign where couplings compete.", "A coupling's neighbours are the number of such pairs that an atom of its first site has, on average.", "With the same couplings, quantum spins S would have mean-field and Curie–Weiss temperatures (S + 1)/S times as large as these classical ones.", "The model leaves out the spins' dipolar energy, which matters where they order at a few kelvin.", "The values leave out spin–orbit coupling.", "The remaining notes are on the crystal's structure and ground state.", "In a wide-gap oxide of Ti, V, Nb, Ta, Mo or W, the gap in r²SCAN is typically 0 to 15% below the measured edge of absorption, by our tests.", "r²SCAN can choose the wrong magnetic order, or give one to a crystal that really has none."], "caution": "Some of these results are doubtful; see the notes after them.", "structure": {"cell": {"a": 5.313, "b": 7.485, "c": 8.223, "beta": 92.44}, "sites": [["Gd", "2e", 0.0338, 0.25, 0.4349], ["Ta", "2a", 0, 0, 0], ["Ta", "4f", 0.473, 0.0074, 0.6983], ["O", "2e", 0.0947, 0.25, 0.9807], ["O", "2e", 0.3421, 0.25, 0.657], ["O", "2e", 0.4295, 0.25, 0.3122], ["O", "4f", 0.1506, 0.5612, 0.7855], ["O", "4f", 0.2616, 0.5408, 0.467], ["O", "4f", 0.3226, 0.5536, 0.1204]], "relaxed_in": "r²SCAN", "starting_structure": "a calculated one from the Materials Project"}, "values": {"neel_temperature_K": 0.42, "mean_field_temperature_K": 2.0, "curie_weiss_temperature_K": -1.8, "model_keeps_the_order": true, "magnon_bandwidth_meV": 0.16, "fastest_magnon_speed_km_per_s": 0.08, "mean_spins_with_what_they_induce_μB": {"Gd": 7.0}, "chief_couplings": [{"pair": "Gd–Gd", "distance_Å": 3.91, "neighbours": 2, "spins": "opposed", "J_meV": -0.25}, {"pair": "Gd–Gd", "distance_Å": 5.31, "neighbours": 2, "spins": "parallel", "J_meV": 0.01}, {"pair": "Gd–Gd", "distance_Å": 6.26, "neighbours": 2, "spins": "opposed", "J_meV": 0.0}]}, "ground_state": {"method": "r²SCAN", "program": "dft", "energy_above_hull_meV_per_atom": 0, "magnetic_order": "antiferromagnetic", "kind_of_order_is_decided_in_this_method": false}, "notes_on_the_results": {"notes": ["They are fitted to E = −Σ J e·e over pairs of unit vectors, so a positive J favours parallel spins. There are 5 couplings, out to 8.1 Å, which take in those of longer bonds. Of the couplings, 2 are too small to tell from none, and taken as none. The fit has no separate term for one bond within that reach. The fit misses the energies by 0.00 meV per spin, where those energies span 0.53 meV per spin.", "All of one atom's couplings add up to: Gd +0.52 meV. In such a sum each counts as positive where it favours this order. In the model, parallel spins lie 0.49 meV per spin above this order, with the structure held.", "In the model this order is stable against every small turn, so no spiral, canting or other order lies lower.", "Its layers or chains are hardly coupled, or their couplings cancel, and a lone layer or chain of such spins never quite orders. So the Monte Carlo's figure is only an estimate: the temperature at which the order spreads across the finite sample that was simulated, or across one of its layers. Whether and where the real crystal orders would depend on its anisotropy and on quantum fluctuations, which are left out.", "The magnons are from linear spin-wave theory without anisotropy. The long waves' speed in the slowest direction couldn't be settled.", "The remaining notes are on the crystal's structure and ground state.", "Learned potentials relaxed some other structures of this formula and put them higher, and DFT didn't calculate them, so one may still be lower.", "The magnetic order is undecided, since the lowest states are too close to rank with confidence."]}, "run_times": {"this_property": ["r²SCAN single point, 14 runs (spin-polarised): from 20 s (26 atoms, 36 k-points) to 85 s (52 atoms, 16 k-points) on 16 vCPUs, summing to 10 min.", "UppASD, classical Heisenberg Monte Carlo temperature scan with the model's ground state and spin waves (2 spins and 6 couplings per cell, supercells of some thousands of spins): 32 s on 16 vCPUs (Intel Xeon).", "Together these used 2.9 vCPU-hours."]}}